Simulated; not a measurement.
{"formula": "Cs2NaYbBr6", "space_group": "Fm-3m", "property": "magnetic ordering temperature, exchange couplings and magnons", "method": {"name": "r²SCAN+rVV10 fit to collinear orders' energies, with a classical Monte Carlo", "program": "The DFT code and UppASD 6.0.2", "known_error": "Our tests had too few crystals with such spins to give its error."}, "notes": ["These values belong to the calculated collinear order, which may well not be the real one, and another order would have others.", "The couplings are from the energies of collinear orders, with the relaxed crystal held. 8 runs were made, in cells of up to 40 atoms. The k-meshes have 16 to 36 points. The order's distortion, which is averaged out of the structure, is left out of these runs too. It lowers the calculated order, so the model can understate that order's stability and its ordering temperature.", "The Curie–Weiss temperature is much rougher than an ordering temperature, and can have the wrong sign where couplings compete.", "With the same couplings, quantum spins S would have mean-field and Curie–Weiss temperatures (S + 1)/S times as large as these classical ones.", "The remaining notes are on the crystal's structure and ground state.", "r²SCAN binds trivalent Yb too weakly, by about 0.6 eV for each Yb atom beyond its usual error, and divalent YbCl₂ by 0.4, in our tests against measurement. It also puts Yb's filled 4f levels too high, which narrows the gap of a compound of divalent Yb or closes it.", "Beside the open 4f shell of trivalent Ce, Eu or Yb, the gap in r²SCAN+rVV10 usually opens at the 4f levels, and was 4 to 8 times too narrow in our tests on five oxides.", "r²SCAN+rVV10 can choose the wrong magnetic order, or give one to a crystal that really has none."], "caution": "Some of these results are doubtful; see the notes after them.", "values": {"neel_temperature_K": null}, "structure": {"cell": {"a": 11.147}, "sites": [["Cs", "8c", 0.25, 0.25, 0.25], ["Na", "4a", 0, 0, 0], ["Yb", "4b", 0.5, 0.5, 0.5], ["Br", "24e", 0.2546, 0, 0]], "relaxed_in": "r²SCAN+rVV10", "starting_structure": "a guess, made by putting other elements into another crystal's structure, and relaxing or resizing it with learned potentials"}, "ground_state": {"method": "r²SCAN+rVV10", "program": "dft", "energy_above_hull_meV_per_atom": 0, "magnetic_order": "antiferromagnetic"}, "notes_on_the_results": {"notes": ["Those differ slightly, which adds to the error of any difference between the runs, and can by itself fail a check.", "The fit is too poor for any of the figures below to be given as a value. Such a misfit comes from couplings of more than two spins, from orbitals that are filled differently in different orders, or from longer couplings than could be fitted.", "They are fitted to E = −Σ J e·e over pairs of unit vectors, so a positive J favours parallel spins. There is 1 coupling, out to 7.9 Å, which takes in those of longer bonds. The fit misses the energies by 2.5 meV per spin, where those energies span 7.1 meV per spin. The spins are Yb 1.0 μB, by the orders' net moments. Spin–orbit coupling is left out, and the functional describes the f moments of Yb badly, so what follows may be far from the truth.", "The chief couplings in meV, each with the first atom's number of such neighbours and how their spins lie: Yb–Yb +0.30 (12 at 7.88 Å, half opposed).", "All of one atom's couplings add up to: Yb 0.00 meV. In such a sum each counts as positive where it favours this order. In the model, parallel spins lie 1.8 meV per spin below this order, with the structure held.", "Cooled in UppASD, the model ends in another collinear order, 1.8 meV per spin below this order. In that state the Yb–Yb pairs at 7.88 Å that are opposed in this order have a mean cosine of +1.00. The gain is under twice what the fit misses its own energies by, so it doesn't show which state is really lower.", "In a classical Monte Carlo (UppASD) the cooled state orders at 11 K, against 14 K in mean field. That state isn't the collinear order that was calculated. The Curie–Weiss temperature is +14 K for these classical spins.", "The remaining notes are on the crystal's structure and ground state.", "A distortion to a lower symmetry strains the crystal by up to 0.9%, which is averaged out in the structure that is given."]}, "run_times": {"this_property": ["r²SCAN+rVV10 single point, 6 runs (spin-polarised): from 31 s (20 atoms, 36 k-points) to 2.8 min (40 atoms, 16 k-points) on 16 vCPUs, summing to 7.2 min.", "r²SCAN+rVV10 single point, 2 runs (40 atoms, 16 k-points, spin-polarised): 14 to 35 s each on 16 vCPUs.", "UppASD, classical Heisenberg Monte Carlo temperature scan with the model's ground state (2 spins and 12 couplings per cell, supercells of some thousands of spins): 28 s on 16 vCPUs (AMD EPYC).", "Together these used 2.3 vCPU-hours."]}}